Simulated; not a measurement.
{"formula": "Rb2Tl4O7", "space_group": "P-31m", "property": "relaxed structure and formation energy", "method": {"name": "r²SCAN", "program": "our DFT code", "known_error": "On oxides and halides in our tests, it missed measured formation enthalpies by 0.07 eV per atom and volumes by 1% on average. Its competing phases and elements may have used any of our builds. Put on one zero, their energies agreed within 0.13 meV per atom in nine of ten, but about one magnetic run in fifty ended in another state."}, "notes": ["A learned potential took the relaxation's first steps, and DFT finished it. No distortion of lower symmetry was looked for, except any that an order of spins or orbitals brings, so the crystal may be unstable against one.", "The values with spin–orbit coupling rest on a further run, with no atom moved. All the others leave it out. In our tests on six compounds, our DFT code and VASP differed by 0.01 eV per atom on average in the coupling's effect on the formation energy.", "The hull is built from a list of measured and predicted phases of these elements, in the same method. Most of those were relaxed by a learned potential and then loosely by DFT, which in a few left the potential's cell as it was.", "Without spin–orbit coupling, which lowers free atoms of Tl, Pb, Bi and Po, the cohesive energy is too high.", "A label such as Tl1 counts that element's sites, in the structure's order.", "The formation energy is relative to bcc Rb, hcp Tl and O₂ molecules.", "Our list of phases has no other structure of this formula, so none was compared."], "caution": "Some of these results are doubtful; see the notes after them.", "structure": {"cell": {"a": 5.871, "c": 7.504}, "sites": [["Rb", "2c", "1/3", "2/3", 0], ["Tl", "2d", "1/3", "2/3", 0.5], ["Tl", "2e", 0, 0, 0.2813], ["O", "1a", 0, 0, 0], ["O", "6k", 0.3638, 0, 0.3267]], "relaxed_in": "r²SCAN", "before_relaxation": {"source": "a calculated one, made by putting other elements into a structure from the Materials Project or the Crystallography Open Database and relaxing it with the learned potential PET-OMat", "space_group": "P-31m", "cell": {"a": 5.966, "c": 7.62}, "sites": [["Rb", "2c", "1/3", "2/3", 0], ["Tl", "2d", "1/3", "2/3", 0.5], ["Tl", "2e", 0, 0, 0.2803], ["O", "1a", 0, 0, 0], ["O", "6k", 0.3633, 0, 0.3265]]}}, "values": {"formation_energy_eV_per_atom": -0.974, "energy_above_hull_meV_per_atom": 20, "cohesive_energy_eV_per_atom": 3.26, "band_gap_eV": 0.41, "gap_is_direct": false, "least_direct_gap_eV": 0.44, "density_g_per_cm3": 8.16, "volume_Å3_per_atom": 17.23, "magnetic_order": "none", "formation_energy_with_spin_orbit_eV_per_atom": -0.95, "band_gap_with_spin_orbit_eV": 0.36, "least_direct_gap_with_spin_orbit_eV": 0.39, "dimensions_of_bonding": 3, "is_polar": false, "nearest_neighbours_Å": {"Tl–O": 2.11, "Rb–O": 3.09}, "neighbours": {"Rb": "9 O (6 at 3.09 and 3 at 3.39 Å) and 3 Rb at 3.39 Å", "Tl1": "6 O at 2.28 Å [TlO₆ octahedron, angles 84 to 95°]", "Tl2": "4 O (1 at 2.11 and 3 at 2.16 Å) [TlO₄, with angles of 99 and 118°]", "O1": "2 Tl at 2.11 Å (180° apart) and 6 Rb at 3.39 Å", "O2": "3 Tl (1 at 2.16 and 2 at 2.28 Å) and 2 Rb at 3.09 Å"}, "shortest_distances_of_other_pairs_Å": {"Tl–Tl": 3.28, "Rb–Tl": 3.75}, "lowest_mixture_of_other_formulas": [{"formula": "RbTl3O5", "space_group": "Pnma", "share_of_atoms": 0.692, "formation_energy_eV_per_atom": -0.937, "structure_is_from": "the Materials Project"}, {"formula": "RbTlO2", "space_group": "R-3m", "share_of_atoms": 0.308, "formation_energy_eV_per_atom": -1.12, "structure_is_from": "the Materials Project"}], "energy_above_that_mixture_meV_per_atom": 20}, "notes_on_the_results": {"notes": ["With a gap as narrow as this crystal's, r²SCAN can put the wrong valley lowest, as it does in Ge.", "Through its 6 O, Tl1 shares edges with 3 Tl, and corners with 6 Tl (Tl–O–Tl 116°). Through its 4 O, Tl2 shares corners with 7 Tl (Tl–O–Tl 116 to 180°). That count leaves out Rb.", "The relaxed crystal is itself among the listed phases, one built by analogy with a form of Rb₂In₄O₇.", "No moments survive from a start with parallel spins.", "The band gap is indirect, from A to Γ. The least direct gap lies at Γ.", "Spin–orbit coupling changes the gap by at most a third, and on average narrows the direct gaps by under a third of the least one, so the bands are taken not to be inverted by it.", "In r²SCAN, a gap as narrow as this crystal's is often half the real one, or less."]}, "run_times": {"relaxation_and_ground_state": ["The learned potential PET-MAD, first guess at the structure, which DFT may not use (13 atoms): 19 s on 4 vCPUs (AMD EPYC).", "Our DFT code, r²SCAN single point, 3 runs (13 atoms): from 11 s (81 k-points) to 20 s (245 k-points) on 4 vCPUs (Intel Xeon), summing to 50 s.", "Our DFT code, r²SCAN relaxation (13 atoms, 81 k-points, 5 steps): 9 s on 4 vCPUs (AMD EPYC).", "Our DFT code, r²SCAN single point with band energies (13 atoms, 108 k-points, bands at 88 k-points): 18 s on 16 vCPUs (Intel Xeon).", "Our DFT code, r²SCAN single point with band energies (13 atoms, 108 k-points, bands at 12 k-points): 6 s on 4 vCPUs (AMD EPYC).", "Our DFT code, r²SCAN+SOC single point with band energies, 2 runs (13 atoms, 81 k-points): 11 s (with a search for the band edges over many further k-points) and 12 s (bands at 9 k-points) on 16 vCPUs.", "Together these used 17 vCPU-minutes."]}}